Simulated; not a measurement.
{"formula": "TaON", "space_group": "P2_1/c", "property": "shifts of the vibrations at Γ with pressure", "method": {"name": "harmonic modes at Γ, from force constants by perturbation theory in r²SCAN, in cells with 2% less and more volume, with the shape and atoms relaxed", "program": "Our DFT code, with our own scripts for the modes and their slopes", "known_error": "In our tests on 14 insulators without moments, half of 62 measured slopes, all under 10 cm⁻¹ per GPa, were met within 0.4, and nine in ten within 1.1."}, "notes": ["A Grüneisen parameter is −d ln ν/d ln V, and a slope is that times the frequency over the bulk modulus, both at zero pressure and 0 K.", "In our tests, two codes' Grüneisen parameters differed by up to 0.15 for lines above 170 cm⁻¹, and mostly by up to 0.4 for those from 90 to 150, and none under 90 was compared. For a line near 90 cm⁻¹ that pressure softens fast, they were −5.9 and −4.4.", "Polar modes are taken at their transverse frequencies.", "The cell's angles change too, so the axes' changes needn't add up to the volume's.", "The values leave out spin–orbit coupling.", "The remaining notes are on the crystal's structure and ground state.", "The gap in r²SCAN is typically 20 to 30% too narrow, by our tests."], "caution": "The crystal's structure or ground state is in some doubt; see the notes after the results.", "structure": {"cell": {"a": 4.972, "b": 5.035, "c": 5.186, "beta": 99.64}, "sites": [["Ta", "4e", 0.207, 0.0453, 0.2839], ["O", "4e", 0.4378, 0.1742, 0.653], ["N", "4e", 0.0557, 0.744, 0.5211]], "relaxed_in": "r²SCAN", "starting_structure": "a measured one from the Crystallography Open Database"}, "values": {"highest_mode_slope_cm-1_per_GPa": 3.7, "highest_mode_gruneisen_parameter": 1.28, "least_gruneisen_parameter_of_modes_from_50_cm-1": -1.52, "modes": [{"frequency_cm-1": 130, "symmetry": "Ag", "allowed_in": "Raman", "gruneisen_parameter": 1.8, "slope_cm-1_per_GPa": 0.8, "kinetic_energy_and_motion": "Ta 86%"}, {"frequency_cm-1": 144, "symmetry": "Ag", "allowed_in": "Raman", "gruneisen_parameter": 1.3, "slope_cm-1_per_GPa": 0.7, "kinetic_energy_and_motion": "Ta 98%"}, {"frequency_cm-1": 145, "symmetry": "Bg", "allowed_in": "Raman", "gruneisen_parameter": 2.1, "slope_cm-1_per_GPa": 1.0, "kinetic_energy_and_motion": "Ta 99%"}, {"frequency_cm-1": 162, "symmetry": "Au", "allowed_in": "infrared", "gruneisen_parameter": 1.6, "slope_cm-1_per_GPa": 0.9, "kinetic_energy_and_motion": "Ta 99%"}, {"frequency_cm-1": 175, "symmetry": "Bg", "allowed_in": "Raman", "gruneisen_parameter": 1.45, "slope_cm-1_per_GPa": 0.9, "kinetic_energy_and_motion": "Ta 99%"}, {"frequency_cm-1": 186, "symmetry": "Ag", "allowed_in": "Raman", "gruneisen_parameter": -1.52, "slope_cm-1_per_GPa": -1.0, "kinetic_energy_and_motion": "O 84%"}, {"frequency_cm-1": 196, "symmetry": "Au", "allowed_in": "infrared", "gruneisen_parameter": 1.63, "slope_cm-1_per_GPa": 1.1, "kinetic_energy_and_motion": "Ta 98%"}, {"frequency_cm-1": 258, "symmetry": "Bu", "allowed_in": "infrared", "gruneisen_parameter": 2.04, "slope_cm-1_per_GPa": 1.8, "kinetic_energy_and_motion": "Ta 43%, O 38%, N 19%"}, {"frequency_cm-1": 260, "symmetry": "Ag", "allowed_in": "Raman", "gruneisen_parameter": 1.69, "slope_cm-1_per_GPa": 1.5, "kinetic_energy_and_motion": "Ta 90%"}, {"frequency_cm-1": 262, "symmetry": "Bg", "allowed_in": "Raman", "gruneisen_parameter": 1.39, "slope_cm-1_per_GPa": 1.2, "kinetic_energy_and_motion": "Ta 98%"}, {"frequency_cm-1": 270, "symmetry": "Au", "allowed_in": "infrared", "gruneisen_parameter": 0.29, "slope_cm-1_per_GPa": 0.3, "kinetic_energy_and_motion": "O 91%"}, {"frequency_cm-1": 272, "symmetry": "Bu", "allowed_in": "infrared", "gruneisen_parameter": 1.04, "slope_cm-1_per_GPa": 1.0, "kinetic_energy_and_motion": "Ta 53%, O 44%"}, {"frequency_cm-1": 375, "symmetry": "Bu", "allowed_in": "infrared", "gruneisen_parameter": 1.67, "slope_cm-1_per_GPa": 2.2, "kinetic_energy_and_motion": "O 71%, N 18%; stretches Ta–O"}, {"frequency_cm-1": 377, "symmetry": "Bg", "allowed_in": "Raman", "gruneisen_parameter": 0.43, "slope_cm-1_per_GPa": 0.6, "kinetic_energy_and_motion": "O 98%"}, {"frequency_cm-1": 415, "symmetry": "Ag", "allowed_in": "Raman", "gruneisen_parameter": 1.56, "slope_cm-1_per_GPa": 2.2, "kinetic_energy_and_motion": "N 53%, O 39%; stretches Ta–N and Ta–O"}, {"frequency_cm-1": 423, "symmetry": "Bu", "allowed_in": "infrared", "gruneisen_parameter": 1.51, "slope_cm-1_per_GPa": 2.2, "kinetic_energy_and_motion": "N 82%; stretches Ta–N"}, {"frequency_cm-1": 426, "symmetry": "Ag", "allowed_in": "Raman", "gruneisen_parameter": 2.18, "slope_cm-1_per_GPa": 3.2, "kinetic_energy_and_motion": "N 67%, O 31%; stretches Ta–N"}, {"frequency_cm-1": 431, "symmetry": "Au", "allowed_in": "infrared", "gruneisen_parameter": 1.96, "slope_cm-1_per_GPa": 2.9, "kinetic_energy_and_motion": "N 49%, O 44%; stretches Ta–N and Ta–O"}, {"frequency_cm-1": 445, "symmetry": "Au", "allowed_in": "infrared", "gruneisen_parameter": 2.03, "slope_cm-1_per_GPa": 3.1, "kinetic_energy_and_motion": "N 88%; stretches Ta–N"}, {"frequency_cm-1": 487, "symmetry": "Bu", "allowed_in": "infrared", "gruneisen_parameter": 2.28, "slope_cm-1_per_GPa": 3.8, "kinetic_energy_and_motion": "N 61%, O 29%; stretches Ta–N"}, {"frequency_cm-1": 501, "symmetry": "Bg", "allowed_in": "Raman", "gruneisen_parameter": 1.65, "slope_cm-1_per_GPa": 2.9, "kinetic_energy_and_motion": "N 78%, O 22%; stretches Ta–N"}, {"frequency_cm-1": 502, "symmetry": "Ag", "allowed_in": "Raman", "gruneisen_parameter": 1.63, "slope_cm-1_per_GPa": 2.8, "kinetic_energy_and_motion": "O 53%, N 46%; stretches Ta–O and Ta–N"}, {"frequency_cm-1": 514, "symmetry": "Au", "allowed_in": "infrared", "gruneisen_parameter": 0.89, "slope_cm-1_per_GPa": 1.6, "kinetic_energy_and_motion": "O 73%, N 27%; stretches Ta–O"}, {"frequency_cm-1": 524, "symmetry": "Bg", "allowed_in": "Raman", "gruneisen_parameter": 0.98, "slope_cm-1_per_GPa": 1.8, "kinetic_energy_and_motion": "O 87%; stretches Ta–O"}, {"frequency_cm-1": 549, "symmetry": "Bu", "allowed_in": "infrared", "gruneisen_parameter": 2.3, "slope_cm-1_per_GPa": 4.3, "kinetic_energy_and_motion": "N 51%, O 45%; stretches Ta–N and Ta–O"}, {"frequency_cm-1": 628, "symmetry": "Au", "allowed_in": "infrared", "gruneisen_parameter": 1.43, "slope_cm-1_per_GPa": 3.1, "kinetic_energy_and_motion": "O 69%, N 30%; stretches Ta–O"}, {"frequency_cm-1": 658, "symmetry": "Ag", "allowed_in": "Raman", "gruneisen_parameter": 1.56, "slope_cm-1_per_GPa": 3.5, "kinetic_energy_and_motion": "O 65%, N 34%; stretches Ta–O"}, {"frequency_cm-1": 692, "symmetry": "Bg", "allowed_in": "Raman", "gruneisen_parameter": 1.2, "slope_cm-1_per_GPa": 2.9, "kinetic_energy_and_motion": "N 68%, O 31%; stretches Ta–N and Ta–O"}, {"frequency_cm-1": 740, "symmetry": "Bg", "allowed_in": "Raman", "gruneisen_parameter": 1.45, "slope_cm-1_per_GPa": 3.7, "kinetic_energy_and_motion": "N 56%, O 44%; stretches Ta–N and Ta–O"}, {"frequency_cm-1": 760, "symmetry": "Ag", "allowed_in": "Raman", "gruneisen_parameter": 1.29, "slope_cm-1_per_GPa": 3.4, "kinetic_energy_and_motion": "N 88%; stretches Ta–N"}, {"frequency_cm-1": 773, "symmetry": "Bu", "allowed_in": "infrared", "gruneisen_parameter": 1.03, "slope_cm-1_per_GPa": 2.8, "kinetic_energy_and_motion": "N 53%, O 47%; stretches Ta–O and Ta–N"}, {"frequency_cm-1": 828, "symmetry": "Au", "allowed_in": "infrared", "gruneisen_parameter": 1.41, "slope_cm-1_per_GPa": 4.0, "kinetic_energy_and_motion": "N 97%; stretches Ta–N"}, {"frequency_cm-1": 845, "symmetry": "Bg", "allowed_in": "Raman", "gruneisen_parameter": 1.28, "slope_cm-1_per_GPa": 3.7, "kinetic_energy_and_motion": "N 83%, O 17%; stretches Ta–N"}], "bulk_modulus_GPa": 291, "percent_change_of_axes_for_1_percent_of_volume": {"a": 0.39, "b": 0.26, "c": 0.36}}, "ground_state": {"method": "r²SCAN", "program": "our DFT code", "energy_above_hull_meV_per_atom": 0, "magnetic_order": "none"}, "notes_on_the_results": {"notes": ["A separate calculation of its harmonic spectrum, by frozen waves, found no imaginary mode at its own wavevectors.", "The remaining notes are on the crystal's structure and ground state.", "Only estimates put some other structures of this formula higher, so one may still be lower. They rest partly on a stored DFT result in ABINIT's r²SCAN, shifted by a fit to the scale of our DFT code's r²SCAN, and partly on a structure that a learned potential relaxed, and DFT didn't."]}, "run_times": {"this_property": ["Our DFT code, r²SCAN relaxation in a fixed cell, 7 runs (12 atoms, 280 k-points): from 7 s (1 step) to 13 s (5 steps) on 16 vCPUs (AMD EPYC), summing to 74 s.", "Our DFT code, r²SCAN DFPT Γ-point phonons with their ground state, 3 runs (12 atoms, 120 k-points): 18 to 20 s each on 16 vCPUs (AMD EPYC), summing to 57 s.", "Together these used 35 vCPU-minutes."]}}